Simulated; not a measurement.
{"series": "Scattering at the faces of Ir (fcc), with a thin quenched layer of TiN", "what_changes": "the face", "about": "These values are gathered from the members' own records, and the series may have further members that aren't given here. A pair of members is compared in the methods that have both. The methods disagree on it if two put it in opposite orders, each by more than any stated margin, and it's otherwise too close to tell if one is within that margin. Signs are counted likewise. A percentage is null where the mean size is within the margin. Agreement between methods doesn't show that they're right.", "quantities": [{"quantity": "drift_lost", "methods_and_checks": ["Plane-wave PAW DFT in the DFT code gave the probabilities with which the face reflects each Bloch state at the Fermi level of a half-infinite crystal into each other one. Boltzmann's equation then gave what that costs a current along the face, with the crystal's own band velocities and one mean free path for all states. Nothing is fitted. Structures were relaxed in r²SCAN (with rVV10 under a sheet), in cells about 1 nm wide, but for steps and ordered layers. A learned potential first relaxed any defects and roughness, and annealed or melted any cover that was laid at random, which may have ordered. All methods share those structures. Faces and their endings were chosen by their geometry, and not by their energies. drift_lost is 0 for a face that keeps every electron's velocity along it, and 1 for a diffuse one, and it passes 1 where electrons are turned back. One minus it is the specularity that gives a thick film the same resistivity under Fuchs' boundary condition on this crystal's own Fermi surface. That isn't the one that the free-electron formula would fit, nor the share that keeps its wavevector. The added resistivity times the thickness is for one such face on a film that is much thicker than the mean free path, and doesn't depend on that path. Both are means over the current's directions in the face, unless one is named. A point defect's cross-section is the rise in drift_lost over the flat bare face's, times the area for each defect. The atoms are frozen. Left out are roughness on scales beyond the cell, any conduction by surface states or by a covering layer itself, collisions while an electron lingers at the face, and a thin film's own quantised bands. This method missed its lab check. The main method differed from 14 measured rises in resistivity of thin single-crystal films, of 6 elemental metals, by a factor of 1.8 on average (all too low), with a guessed roughness or cover and the other face diffuse. In the one magnet it was over fourfold too low. It differed from 12 measured effects of covering or roughening a face by a factor of 2.0 on average, and on differences between one metal's covers did hardly better than predicting none. Nearly all of those measurements are from one laboratory. No compound has a firm check. Earlier calculations of scattering at faces missed too. For adsorbates in eight small cells, a cutoff of 570 eV, a thicker slab and a denser self-consistent mesh each moved drift_lost by at most 1.5%, four times the summed k-points by at most 3% (but one bare face's by 7%), and a deeper and finer relaxation by at most 6%. Cells 1.5 times as wide moved it by at most 3% for four rough faces and by +13% for an oxidised one, and raised four lone adsorbates' cross-sections by 0 to 23%. A smearing of 0.2 eV can itself change a face's reflections. Quantum wave packets, in tight-binding models fitted to DFT, were run on wide unrelaxed films 4 to 10 nm thick, with a lifetime of 15 fs. Their rise over the bulk's resistivity was the following multiple of this model's for the same finite film: 1.07 to 1.4 for rough Cu(111) and Cu(100), 1.4 to 1.6 for rough Rh(111), 1.6 to 2.4 for rough Mo(100), 0.8 to 0.9 for flat Cu(111), 1.2 to 1.3 for flat Rh(111), and 1.6 to 1.9 for flat Mo(100). On flat Cu(100) they gave a rise of 2 to 4%, where this model gives under 0.5%."], "members": [{"member": "Ir(111)", "note": "So thin a layer of TiN can crystallise as it cools, and its scattering then hangs on how its count of atoms fits the cell. Sample 1 of the layer is at least partly crystalline: in its most ordered slice of 16 heavy atoms, the strongest Bragg peak off the normal is 0.96 of the way from that of random places to a lattice's. Its two samples' drift_lost differs by 0.05.", "r²SCAN": 0.689, "PBEsol": 0.704, "LAK": 0.684, "PBEsol+SOC": 0.697}, {"member": "Ir(100)", "note": "So thin a layer of TiN can crystallise as it cools, and its scattering then hangs on how its count of atoms fits the cell. Here one sample formed planes, of 26+26 atoms. Sample 1 of the layer is at least partly crystalline: in its most ordered slice of 16 heavy atoms, the strongest Bragg peak off the normal is 0.76 of the way from that of random places to a lattice's. Sample 2 of the layer is at least partly crystalline: in its most ordered slice of 16 heavy atoms, the strongest Bragg peak off the normal is 0.99 of the way from that of random places to a lattice's.", "r²SCAN": 0.684, "PBEsol": 0.681, "LAK": 0.687, "PBEsol+SOC": 0.711}, {"member": "Ir(110)", "note": "So thin a layer of TiN can crystallise as it cools, and its scattering then hangs on how its count of atoms fits the cell.", "r²SCAN": 0.658, "PBEsol": 0.678, "LAK": 0.655, "PBEsol+SOC": 0.664}], "agreement": {"margin": 0.02, "all methods": {"on_each_member's_sign": {"agree": 3, "disagree": 0}, "on_each_pair's_order": {"agree": 1, "disagree": 0, "too_close_to_tell": 2}}, "PBEsol against r²SCAN": {"on_each_member's_sign": {"agree": 3, "disagree": 0}, "on_each_pair's_order": {"agree": 1, "disagree": 0, "too_close_to_tell": 2}, "mean_difference": 0.0107, "mean_absolute_difference_as_percent_of_the_mean_size": 1.9, "mean_absolute_difference_in_changes_between_members_as_percent_of_their_mean_size": 74.2}, "LAK against r²SCAN": {"on_each_member's_sign": {"agree": 3, "disagree": 0}, "on_each_pair's_order": {"agree": 2, "disagree": 0, "too_close_to_tell": 1}, "mean_difference": -0.00167, "mean_absolute_difference_as_percent_of_the_mean_size": 0.5, "mean_absolute_difference_in_changes_between_members_as_percent_of_their_mean_size": 25.8}, "PBEsol+SOC against r²SCAN": {"on_each_member's_sign": {"agree": 3, "disagree": 0}, "on_each_pair's_order": {"agree": 2, "disagree": 0, "too_close_to_tell": 1}, "mean_difference": 0.0137, "mean_absolute_difference_as_percent_of_the_mean_size": 2.0, "mean_absolute_difference_in_changes_between_members_as_percent_of_their_mean_size": 67.7}}}, {"quantity": "one face's added resistivity times the film's thickness, in µΩ cm nm", "methods_and_checks": ["Plane-wave PAW DFT in the DFT code gave the probabilities with which the face reflects each Bloch state at the Fermi level of a half-infinite crystal into each other one. Boltzmann's equation then gave what that costs a current along the face, with the crystal's own band velocities and one mean free path for all states. Nothing is fitted. Structures were relaxed in r²SCAN (with rVV10 under a sheet), in cells about 1 nm wide, but for steps and ordered layers. A learned potential first relaxed any defects and roughness, and annealed or melted any cover that was laid at random, which may have ordered. All methods share those structures. Faces and their endings were chosen by their geometry, and not by their energies. drift_lost is 0 for a face that keeps every electron's velocity along it, and 1 for a diffuse one, and it passes 1 where electrons are turned back. One minus it is the specularity that gives a thick film the same resistivity under Fuchs' boundary condition on this crystal's own Fermi surface. That isn't the one that the free-electron formula would fit, nor the share that keeps its wavevector. The added resistivity times the thickness is for one such face on a film that is much thicker than the mean free path, and doesn't depend on that path. Both are means over the current's directions in the face, unless one is named. A point defect's cross-section is the rise in drift_lost over the flat bare face's, times the area for each defect. The atoms are frozen. Left out are roughness on scales beyond the cell, any conduction by surface states or by a covering layer itself, collisions while an electron lingers at the face, and a thin film's own quantised bands. This method missed its lab check. The main method differed from 14 measured rises in resistivity of thin single-crystal films, of 6 elemental metals, by a factor of 1.8 on average (all too low), with a guessed roughness or cover and the other face diffuse. In the one magnet it was over fourfold too low. It differed from 12 measured effects of covering or roughening a face by a factor of 2.0 on average, and on differences between one metal's covers did hardly better than predicting none. Nearly all of those measurements are from one laboratory. No compound has a firm check. Earlier calculations of scattering at faces missed too. For adsorbates in eight small cells, a cutoff of 570 eV, a thicker slab and a denser self-consistent mesh each moved drift_lost by at most 1.5%, four times the summed k-points by at most 3% (but one bare face's by 7%), and a deeper and finer relaxation by at most 6%. Cells 1.5 times as wide moved it by at most 3% for four rough faces and by +13% for an oxidised one, and raised four lone adsorbates' cross-sections by 0 to 23%. A smearing of 0.2 eV can itself change a face's reflections. Quantum wave packets, in tight-binding models fitted to DFT, were run on wide unrelaxed films 4 to 10 nm thick, with a lifetime of 15 fs. Their rise over the bulk's resistivity was the following multiple of this model's for the same finite film: 1.07 to 1.4 for rough Cu(111) and Cu(100), 1.4 to 1.6 for rough Rh(111), 1.6 to 2.4 for rough Mo(100), 0.8 to 0.9 for flat Cu(111), 1.2 to 1.3 for flat Rh(111), and 1.6 to 1.9 for flat Mo(100). On flat Cu(100) they gave a rise of 2 to 4%, where this model gives under 0.5%."], "members": [{"member": "Ir(111)", "note": "So thin a layer of TiN can crystallise as it cools, and its scattering then hangs on how its count of atoms fits the cell. Sample 1 of the layer is at least partly crystalline: in its most ordered slice of 16 heavy atoms, the strongest Bragg peak off the normal is 0.96 of the way from that of random places to a lattice's. Its two samples' drift_lost differs by 0.05.", "r²SCAN": 4.04, "PBEsol": 4.14, "LAK": 4.05, "PBEsol+SOC": 4.35}, {"member": "Ir(100)", "note": "So thin a layer of TiN can crystallise as it cools, and its scattering then hangs on how its count of atoms fits the cell. Here one sample formed planes, of 26+26 atoms. Sample 1 of the layer is at least partly crystalline: in its most ordered slice of 16 heavy atoms, the strongest Bragg peak off the normal is 0.76 of the way from that of random places to a lattice's. Sample 2 of the layer is at least partly crystalline: in its most ordered slice of 16 heavy atoms, the strongest Bragg peak off the normal is 0.99 of the way from that of random places to a lattice's.", "r²SCAN": 5.07, "PBEsol": 5.0, "LAK": 5.16, "PBEsol+SOC": 5.47}, {"member": "Ir(110)", "note": "So thin a layer of TiN can crystallise as it cools, and its scattering then hangs on how its count of atoms fits the cell.", "r²SCAN": 4.59, "PBEsol": 4.71, "LAK": 4.64, "PBEsol+SOC": 4.88}], "agreement": {"margin": 0.3, "all methods": {"on_each_member's_sign": {"agree": 3, "disagree": 0}, "on_each_pair's_order": {"agree": 2, "disagree": 0, "too_close_to_tell": 1}}, "PBEsol against r²SCAN": {"on_each_member's_sign": {"agree": 3, "disagree": 0}, "on_each_pair's_order": {"agree": 2, "disagree": 0, "too_close_to_tell": 1}, "mean_difference": 0.05, "mean_absolute_difference_as_percent_of_the_mean_size": 2.1, "mean_absolute_difference_in_changes_between_members_as_percent_of_their_mean_size": 18.4}, "LAK against r²SCAN": {"on_each_member's_sign": {"agree": 3, "disagree": 0}, "on_each_pair's_order": {"agree": 3, "disagree": 0}, "mean_difference": 0.05, "mean_absolute_difference_as_percent_of_the_mean_size": 1.1, "mean_absolute_difference_in_changes_between_members_as_percent_of_their_mean_size": 7.8}, "PBEsol+SOC against r²SCAN": {"on_each_member's_sign": {"agree": 3, "disagree": 0}, "on_each_pair's_order": {"agree": 3, "disagree": 0}, "mean_difference": 0.333, "mean_absolute_difference_as_percent_of_the_mean_size": 7.3, "mean_absolute_difference_in_changes_between_members_as_percent_of_their_mean_size": 10.7}}}]}